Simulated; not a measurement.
{"formula": "K3AsO3S", "space_group": "R3c", "property": "relaxed structure and formation energy", "method": {"name": "r²SCAN", "program": "dft", "known_error": "On oxides and halides in our tests, it missed measured formation enthalpies by 0.07 eV per atom and volumes by 1% on average. Its competing phases and elements may have used any of our builds. Put on one zero, their energies agreed within 0.13 meV per atom in nine of ten, but about one magnetic run in fifty ended in another state."}, "notes": ["A learned potential took the relaxation's first steps, and DFT finished it. No distortion of lower symmetry was looked for, except any that an order of spins or orbitals brings, so the crystal may be unstable against one.", "The hull is built from a list of measured and predicted phases of these elements, in the same method. Most of those were relaxed by a learned potential and then loosely by DFT, which in a few left the potential's cell as it was.", "The gap in r²SCAN is typically 20 to 30% too narrow, by our tests."], "structure": {"cell": {"a": 9.488, "c": 13.229}, "sites": [["K", "18b", 0.0039, 0.313, 0], ["As", "6a", 0, 0, 0.2838], ["O", "18b", 0.0095, 0.1736, 0.8248], ["S", "6a", 0, 0, 0.1172]], "relaxed_in": "r²SCAN", "before_relaxation": {"source": "a calculated one, made by putting other elements into a structure from the Materials Project or the Crystallography Open Database and relaxing it with the learned potential PET-OMat", "space_group": "R3c", "cell": {"a": 9.59, "c": 13.614}, "sites": [["K", "18b", 0.003, 0.3104, 0], ["As", "6a", 0, 0, 0.2833], ["O", "18b", 0.0106, 0.1757, 0.8238], ["S", "6a", 0, 0, 0.1194]]}}, "values": {"formation_energy_eV_per_atom": -1.687, "energy_above_hull_meV_per_atom": 0, "cohesive_energy_eV_per_atom": 3.8, "band_gap_eV": 3.94, "gap_is_direct": true, "least_direct_gap_eV": 3.94, "density_g_per_cm3": 2.63, "volume_Å3_per_atom": 21.48, "magnetic_order": "none", "dimensions_of_bonding": 3, "is_polar": true, "nearest_neighbours_Å": {"As–O": 1.69, "As–S": 2.2, "K–O": 2.68}, "neighbours": {"K": "4 O at 2.68 to 2.83 Å and 2 S at 3.33 and 3.36 Å", "As": "3 O at 1.69 Å and 1 S at 2.20 Å [AsO₃S tetrahedron]", "O": "1 As at 1.69 Å and 4 K at 2.68 to 2.83 Å", "S": "1 As at 2.20 Å and 6 K (3 at 3.33 and 3 at 3.36 Å)"}, "shortest_distances_of_other_pairs_Å": {"K–As": 3.31, "K–K": 3.7}, "lowest_mixture_of_other_formulas": [{"formula": "K3AsO4", "space_group": "Pnma", "share_of_atoms": 0.622, "formation_energy_eV_per_atom": -1.88, "structure_is_by_analogy": true}, {"formula": "K3AsS3", "space_group": "P2_13", "share_of_atoms": 0.254, "formation_energy_eV_per_atom": -1.125, "structure_is_from": "the Materials Project"}, {"formula": "K2SO4", "space_group": "Pnma", "share_of_atoms": 0.112, "formation_energy_eV_per_atom": -2.047, "structure_is_from": "the Materials Project"}, {"formula": "KAs15", "space_group": "P-1", "share_of_atoms": 0.012, "formation_energy_eV_per_atom": -0.112, "structure_is_by_analogy": true}], "energy_above_that_mixture_meV_per_atom": -1}, "notes_on_the_results": {"notes": ["The formation energy is relative to bcc K, black As (not its usual form), O₂ molecules and orthorhombic S₈.", "Another structure of this formula, one from OQMD in space group P2_1/m, lies 2 meV per atom below the crystal, which counts as a tie, and its volume is about 4% smaller.", "No moments survive from a start with parallel spins.", "The band gap is direct, at Γ."]}, "run_times": {"relaxation_and_ground_state": ["r²SCAN single point, 2 runs (16 atoms): 11 s (32 k-points, spin-polarised) and 12 s (112 k-points) on 4 vCPUs (AMD EPYC).", "r²SCAN relaxation (16 atoms, 32 k-points, 5 steps): 11 s on 4 vCPUs (AMD EPYC).", "r²SCAN single point with band energies (16 atoms, 32 k-points, bands at 42 k-points): 10 s on 16 vCPUs (Intel Xeon).", "r²SCAN single point with band energies (16 atoms, 32 k-points, bands at 3 k-points): 6 s on 4 vCPUs (AMD EPYC).", "Together these used 5.3 vCPU-minutes."]}}